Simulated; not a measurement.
{"formula": "Sc2V3O8", "space_group": "P-1", "property": "magnetic ground state among collinear orders", "method": {"name": "r²SCAN+U (U = 1 eV on V)", "program": "dft", "known_error": "On oxides and halides with a U in our tests, it told rightly whether a magnet has a net moment or is an antiferromagnet in 158 of 184, missed measured ordered moments by 0.3 μB on average, and gave an order to 10 of 11 that really have none."}, "notes": ["The moments are spins alone, and a site's is that within a sphere whose radius is about 0.4 of its atom's shortest bond.", "A label such as V1 counts that element's sites, in the structure's order.", "In our tests on oxides, the gap in r²SCAN with a U missed measured ones by 0.5 eV on average, and was about as often too wide as too narrow.", "With a U, an order of the d orbitals can distort a crystal far more than it really does."], "caution": "Some of these results are doubtful; see the notes after them.", "structure": {"cell": {"a": 4.981, "b": 5.753, "c": 6.01, "alpha": 118.35, "beta": 107.87, "gamma": 90.23}, "sites": [["Sc", "2i", 0.1648, 0.7305, 0.4632], ["V", "1a", 0, 0, 0], ["V", "2i", 0.4979, 0.7361, 0.0088], ["O", "2i", 0.0917, 0.1135, 0.7626], ["O", "2i", 0.0919, 0.6477, 0.7621], ["O", "2i", 0.4139, 0.6191, 0.2195], ["O", "2i", 0.4313, 0.1157, 0.2154]], "relaxed_in": "r²SCAN+U (U = 1 eV on V)", "starting_structure": "a calculated one from the Alexandria database"}, "values": {"magnetic_order": "antiferromagnetic", "kind_of_order_is_decided_in_this_method": false, "net_moment_μB_per_formula_unit": 0.0, "site_moments_μB": {"V1": [1.47, -1.47], "V2": [1.11, -1.11], "O3": [0.04, -0.04]}, "list_of_orders": [{"order": "parallel spins", "energy_meV_per_magnetic_atom": 0}, {"order": "spins opposed in none of the V–V pairs at 2.64 Å, none at 2.93 Å, none at 3.09 Å, all at 5.17 Å and all at 5.30 Å", "energy_meV_per_magnetic_atom": 2.1}, {"order": "the ground state's order (spins opposed in none of the V–V pairs at 2.64 Å, half at 2.93 Å, all at 3.09 Å, none at 5.17 Å and half at 5.30 Å)", "energy_meV_per_magnetic_atom": 3.3}, {"order": "spins opposed in none of the V–V pairs at 2.64 Å, half at 2.93 Å, all at 3.09 Å, all at 5.17 Å and half at 5.30 Å", "energy_meV_per_magnetic_atom": 3.5}, {"order": "spins opposed in all of the V–V pairs at 2.64 Å, half at 2.93 Å, all at 3.09 Å, half at 5.17 Å and all at 5.30 Å", "energy_meV_per_magnetic_atom": 92}]}, "ground_state": {"method": "r²SCAN+U", "program": "dft", "energy_above_hull_meV_per_atom": 9}, "notes_on_the_results": {"notes": ["By their coarse meshes of k-points, the list's energies can be several meV off.", "The crystal's relaxation began in space group C2/m with 13 atoms in the primitive cell, and didn't keep that symmetry.", "The magnetic order is undecided, since an order in a larger cell might lie lower by a rougher run, and the search that included it couldn't be completed. The values are for the lowest of the others. Spins are parallel out to 2.67 Å, and opposed in all of the V1–V2 pairs at 2.91 Å and in none at 2.95 Å.", "This is the lowest state found from 15 collinear starts. The list's distances and energies, per V, are from rougher runs with fewer k-points, on the structure to which parallel spins first relaxed. With the two compared states relaxed and with the full k-points, this state lies 15.3 meV per V below parallel spins. The list leaves out further states, from +4.2 up.", "This order ends lower than in the list, after a relaxation that shifts atoms by up to 0.06 Å.", "Parallel spins gain 15.8 meV per V by a distortion that changes the crystal's symmetry, to which an opposed order led, and the comparison allows for that.", "The electrons with a U may settle in several states, and this is the lowest that a search found in this cell. The orbitals with a U have less symmetry than the starting structure, and the atoms were free to follow."]}}